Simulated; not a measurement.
{"formula": "K6Au2ICl3", "space_group": "C2/m", "property": "relaxed structure and formation energy", "method": {"name": "r²SCAN+rVV10", "program": "our DFT code"}, "notes": ["A learned potential took the relaxation's first steps, and DFT finished it. No distortion of lower symmetry was looked for, except any that an order of spins or orbitals brings, so the crystal may be unstable against one.", "The values with spin–orbit coupling rest on a further run, with no atom moved. All the others leave it out. In our tests on six compounds, our DFT code and VASP differed by 0.01 eV per atom on average in the coupling's effect on the formation energy.", "The hull is built from a list of measured and predicted phases of these elements, in the same method. Most of those were relaxed by a learned potential and then loosely by DFT, which in a few left the potential's cell as it was.", "In our tests the cohesive energies of 22 transition metals missed by 0.4 eV per atom on average, and a compound carries its elements' errors in proportion.", "A label such as K1 counts that element's sites, in the structure's order.", "The formation energy is relative to bcc K, fcc Au, solid I₂ and Cl₂ molecules.", "Our list of phases has no other structure of this formula, so none was compared.", "In our tests on compounds of Rh, Ir, Pd, Pt or Au with oxygen or a halogen, the gap in r²SCAN+rVV10 was typically 30 to 50% narrower than HSE06's, which may itself be too wide."], "structure": {"cell": {"a": 20.103, "b": 4.547, "c": 9.241, "beta": 104.91}, "sites": [["K", "4i", 0.1629, 0, 0.5952], ["K", "4i", 0.1745, 0, 0.0798], ["K", "4i", 0.4973, 0, 0.2704], ["Au", "4i", 0.3311, 0, 0.6599], ["I", "2a", 0, 0, 0], ["Cl", "2c", 0, 0, 0.5], ["Cl", "4i", 0.3345, 0, 0.1656]], "relaxed_in": "r²SCAN+rVV10", "before_relaxation": {"source": "a calculated one from the Alexandria database", "space_group": "C2/m", "cell": {"a": 20.633, "b": 4.659, "c": 9.505, "beta": 104.65}, "sites": [["K", "4i", 0.1629, 0, 0.5941], ["K", "4i", 0.1738, 0, 0.0758], ["K", "4i", 0.4964, 0, 0.2686], ["Au", "4i", 0.3318, 0, 0.6633], ["I", "2a", 0, 0, 0], ["Cl", "2c", 0, 0, 0.5], ["Cl", "4i", 0.3337, 0, 0.1672]]}}, "values": {"formation_energy_eV_per_atom": -1.458, "energy_above_hull_meV_per_atom": 59, "cohesive_energy_eV_per_atom": 3.0, "band_gap_eV": 3.26, "gap_is_direct": false, "least_direct_gap_eV": 3.37, "density_g_per_cm3": 3.51, "volume_Å3_per_atom": 34.01, "magnetic_order": "none", "formation_energy_with_spin_orbit_eV_per_atom": -1.432, "band_gap_with_spin_orbit_eV": 3.19, "least_direct_gap_with_spin_orbit_eV": 3.24, "dimensions_of_bonding": 3, "is_polar": false, "nearest_neighbours_Å": {"K–Cl": 3.1, "K–Au": 3.28, "K–I": 3.39}, "neighbours": {"K1": "3 Cl at 3.16 Å and 3 Au (1 at 3.28 and 2 at 3.30 Å)", "K2": "3 Cl (1 at 3.11 and 2 at 3.18 Å), 2 Au at 3.33 Å and 1 I at 3.39 Å [KCl₃I, with angles of 89, 91, 93 and 178°]", "K3": "3 Cl (2 at 3.10 and 1 at 3.16 Å), 1 Au at 3.34 Å and 2 I at 3.39 Å", "Au": "6 K at 3.28 to 3.34 Å [octahedron, angles 85 to 95°]", "I": "6 K at 3.39 Å [IK₆ octahedron, angles 84 to 96°]", "Cl1": "6 K (4 at 3.10 and 2 at 3.16 Å) [ClK₆ octahedron, angles 86 to 94°]", "Cl2": "6 K (1 at 3.11, 3 at 3.16 and 2 at 3.18 Å) [ClK₆ octahedron, angles 87 to 95°]"}, "lowest_mixture_of_other_formulas": [{"formula": "KCl", "space_group": "Fm-3m", "share_of_atoms": 0.5, "formation_energy_eV_per_atom": -2.288, "structure_is_from": "the Materials Project"}, {"formula": "K3Au2", "space_group": "C2/c", "share_of_atoms": 0.167, "formation_energy_eV_per_atom": -0.233, "structure_is_from": "our own calculations"}, {"formula": "K2Au3", "space_group": "Immm", "share_of_atoms": 0.167, "formation_energy_eV_per_atom": -0.31, "structure_is_from": "the Materials Project"}, {"formula": "KI", "space_group": "Fm-3m", "share_of_atoms": 0.167, "formation_energy_eV_per_atom": -1.693, "structure_is_from": "the Materials Project"}], "energy_above_that_mixture_meV_per_atom": 59}, "notes_on_the_results": {"notes": ["No moments survive from a start with parallel spins.", "The band gap is indirect, from a point near k = (0.63, 0.42, 0.16) to the zone-boundary point k = (1, 0, −0.5). The least direct gap lies at the zone-boundary point k = (1, 0, −0.5). Here k is in the reciprocal axes of the conventional cell."], "on_the_method": {"known_error": "On compounds with a large volume per atom in our tests, it missed measured formation enthalpies by 0.06 eV per atom and volumes by 1.7% on average. Its competing phases and elements may have used any of our builds. Put on one zero, their energies agreed within 0.13 meV per atom in nine of ten, but about one magnetic run in fifty ended in another state."}}, "run_times": {"relaxation_and_ground_state": ["The learned potential PET-MAD, first guess at the structure, which DFT may not use (12 atoms): 10 s on 4 vCPUs (Intel Xeon).", "Our DFT code, r²SCAN+rVV10 single point, 2 runs (12 atoms): 15 s (15 k-points) and 18 s (24 k-points, spin-polarised) on 4 vCPUs (Intel Xeon).", "Our DFT code, r²SCAN+rVV10 single point (12 atoms, 96 k-points): 14 s on 16 vCPUs (Intel Xeon).", "Our DFT code, r²SCAN+rVV10 relaxation (12 atoms, 24 k-points, 6 steps): 20 s on 16 vCPUs (Intel Xeon).", "Our DFT code, r²SCAN+rVV10 single point with band energies, 2 runs (12 atoms, 24 k-points): 12 s (bands at 55 k-points) and 16 s (bands at 76 k-points) on 16 vCPUs (Intel Xeon).", "Our DFT code, r²SCAN+rVV10 single point with band energies (12 atoms, 24 k-points, bands at 15 k-points): 14 s on 4 vCPUs (Intel Xeon).", "Our DFT code, r²SCAN+rVV10+SOC single point with band energies (12 atoms, 15 k-points, bands at 12 k-points): 13 s on 16 vCPUs (Intel Xeon).", "Together these used 24 vCPU-minutes."]}}